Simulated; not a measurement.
{"formula": "C6H8N2O4", "space_group": "P2_1/c", "property": "refractive index and optical absorption", "method": {"name": "r²SCAN+rVV10 by independent particles, moved to HSE06's gap, without excitons, local fields, phonons or spin–orbit coupling", "program": "dft", "known_error": "In our tests on three crystals of molecules or rare-gas atoms the refractive index was 6 to 9% too high, partly because their relaxed cells are denser than the measured ones."}, "notes": ["Local fields, which are strong in a molecule or a molecular ion, would lower the index most along its bonds, and can halve the birefringence, though they hardly changed a carbonate's.", "The onsets rest on HSE06's gap, which is too narrow in such crystals, and leave out excitons, which lower a real edge and so take back much of that error, or reverse it. In our two tests, that gap lay 0.3 and 0.4 eV above the measured edge of absorption.", "Coordinates of k are in the reciprocal axes of the conventional cell.", "The remaining notes are on the crystal's structure and ground state.", "In a crystal of molecules, the gap in r²SCAN+rVV10 was typically 35 to 45% narrower than by G₀W₀ in our tests."], "values": {"refractive_index_at_long_wavelengths": 1.91, "electronic_permittivity": 3.67, "refractive_index_at_589_nm": 2.16, "refractive_index_at_589_nm_by_polarisation": {"at 21° from a": 1.75, "along b": 1.96, "at 36° from c": 2.66}, "birefringence_at_long_wavelengths": 0.497, "birefringence_at_589_nm": 0.901, "abbe_number": 3.0, "onset_of_direct_absorption_at_1_per_μm_eV": 2.88, "onset_above_band_gap_eV": 0.05, "onset_of_direct_absorption_at_10_per_μm_eV": 2.88, "direct_absorption_at_589_nm_per_μm": 0, "efficiency_of_an_ideal_solar_cell_0.5_μm_thick_by_direct_absorption_percent": 5.7}, "structure": {"cell": {"a": 5.256, "b": 5.929, "c": 12.321, "beta": 104.42}, "sites": [["C", "4e", 0.022, 0.018, 0.0588], ["C", "4e", 0.2049, 0.1624, 0.1166], ["C", "4e", 0.3896, 0.1932, 0.5759], ["H", "4e", 0.0933, 0.0748, 0.8946], ["H", "4e", 0.3582, 0.0163, 0.5939], ["H", "4e", 0.3643, 0.2137, 0.4861], ["H", "4e", 0.4078, 0.7333, 0.8805], ["O", "4e", 0.0736, 0.0762, 0.2795], ["O", "4e", 0.4079, 0.2041, 0.7918], ["N", "4e", 0.2288, 0.1775, 0.2372]], "relaxed_in": "r²SCAN+rVV10", "starting_structure": "a measured one from the Crystallography Open Database"}, "ground_state": {"method": "r²SCAN+rVV10", "program": "dft", "energy_above_hull_meV_per_atom": 540, "magnetic_order": "none"}, "notes_on_the_results": {"notes": ["Every transition is moved up by 0.75 eV, which makes the least direct gap 2.88 eV, as in HSE06. The band gap in HSE06 is 2.83 eV, and without phonons nothing is absorbed between the two.", "The transition across r²SCAN+rVV10's least direct gap, at a point near k = (0.5, 0.33, 0), is allowed: its Kane energy 2|p|²/m is 1.27 eV, as a mean over polarisations. That is summed over the 2 transitions within about 0.03 eV of the lowest. Another strong transition lies only 0.10 eV higher, and isn't counted.", "Some polarisation reaches 1 per μm at 2.88 eV, and at 2.97 eV all of them do, a spread of 0.10 eV. The first polarisation lies at 37° from c and the last at 21° from a, 89° apart.", "Up to 10 eV, the mean ε₂, smoothed by 0.1 eV, has 7 peaks, of which the lowest in energy and the most prominent are 10 at 3.1 eV, 2.3 at 4.6 eV, 2.6 at 6.4 eV and 0.69 at 7.9 eV.", "Sunlight (AM1.5G) offers 2.9 mA/cm² above the band gap of 2.83 eV, of which a film 500 nm thick on a mirror, with no reflection at its front, absorbs 2.5. With only the radiative loss of a perfect absorber with that gap, a film's efficiency would be 5.7%.", "The remaining notes are on the crystal's structure and ground state.", "Its volume ends 8% smaller than in the measured structure from which it began. The calculation leaves out thermal and zero-point expansion.", "Another structure of this formula, a measured one (COD 7103920) in space group P2_1/c too, made of separate CH₂O₂ and C₄H₄N₂ groups, lies 298 meV per atom below the crystal."]}, "run_times": {"this_property": ["HSE06 single point with band energies (40 atoms, 30 k-points, bands at 7 k-points): 14 s on 16 vCPUs (AMD EPYC).", "r²SCAN+rVV10 single point with independent-particle optics (40 atoms, 48 k-points, 24-point k-mesh for the optics, 159 bands, k·p interpolation between the k-points): 20 s on 16 vCPUs (Intel Xeon).", "r²SCAN+rVV10 single point with independent-particle optics (40 atoms, 48 k-points, 1 k-point for the optics, 52 empty bands): 18 s on 16 vCPUs (Intel Xeon).", "Together these used 14 vCPU-minutes."]}}